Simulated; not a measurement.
{"formula": "Co4Nb2O9", "space_group": "P-3c1", "property": "the electronic and static permittivities, Born charges and optical vibrations at Γ", "method": {"name": "the dielectric response, starting from the crystal as relaxed in r²SCAN+U (U = 2.3 eV on Co)", "program": "our DFT code", "run_in": "r²SCAN+U, with HSE06's ε∞", "as_run": ["Our DFT code calculated the vibrations at Γ and the Born charges in r²SCAN+U, from the forces and the Berry phases with atoms moved, for the relaxed crystal, in its magnetic order. Perturbation theory here doesn't take that functional with spin, so the electronic permittivity is HSE06's, on the same structure. In our tests HSE06's electronic permittivity was 5% below the measured one in MnO, and 7 to 25% below PBEsol+U's in four oxides."], "by_quantity": ["birefringence: HSE06, on the structure from r²SCAN+U, of the electrons alone, at long wavelengths; in size", "electronic permittivity: HSE06, on the structure from r²SCAN+U", "refractive index: HSE06, on the structure from r²SCAN+U, of the electrons alone, at long wavelengths"], "in_general": "Perturbation theory gives the electronic permittivity and, except in most magnets, the Born charges. Where it can't take the ground state's functional, another stands in. Harmonic vibrations give the ions' part. Against measurements, r²SCAN's electronic permittivity was typically 5% off (HSE06's 2%), at worst 31% high or 66% low, and the top frequency 3%. Across 120 crystals, r²SCAN's static permittivity was typically 4% off below 20, and 21% above. Our DFT code gives the electrons' response and force constants. A repeat uses VASP. Our own scripts take slopes where runs give only forces or Berry phases, impose symmetry and sum rules, find the modes, and apply Gonze and Lee's formulas."}, "notes": ["Our DFT code calculated the vibrations at Γ and the Born charges in r²SCAN+U, from the forces and the Berry phases with atoms moved, for the relaxed crystal, in its magnetic order. Perturbation theory here doesn't take that functional with spin, so the electronic permittivity is HSE06's, on the same structure. In our tests HSE06's electronic permittivity was 5% below the measured one in MnO, and 7 to 25% below PBEsol+U's in four oxides."], "structure": {"cell": {"a": 5.183, "c": 14.096}, "sites": [["Co", "4d", "1/3", "2/3", 0.0158], ["Co", "4d", "1/3", "2/3", 0.3056], ["Nb", "4c", 0, 0, 0.1415], ["O", "6f", 0.2874, 0, 0.25], ["O", "12g", 0.023, 0.3421, 0.9158]], "relaxed_in": "r²SCAN+U (U = 2.3 eV on Co)", "starting_structure": "a measured one from the Crystallography Open Database"}, "values": {"electronic_permittivity": "4.83 (in HSE06, on the structure from r²SCAN+U)", "static_permittivity": 18.1, "refractive_index": "2.197 (in HSE06, on the structure from r²SCAN+U)", "birefringence": "0.089 (in HSE06, on the structure from r²SCAN+U)", "lowest_optical_vibration_at_Γ_in_cm⁻¹": "58 (in r²SCAN+U)", "highest_vibration_at_Γ_without_the_longitudinal_shift_in_cm⁻¹": "780 (in r²SCAN+U)", "highest_vibration_at_Γ_with_the_longitudinal_shift_in_cm⁻¹": 780}, "notes_on_the_results": {"notes": ["Electronic permittivity ε∞, with the ions held: 4.96 in the plane of a and b and 4.57 along c, with a mean of 4.83. Well below the gap and above the vibrations, the mean gives a refractive index of 2.197, and the birefringence is 0.089, with the lower index for a field along c.", "Born charges in e, as means over directions: Co1 +2.59, Co2 +2.22 (principal values +1.85, +2.40 and +2.40), Nb +6.14, O1 −2.47 (principal values −3.11, −2.74 and −1.56), O2 −2.41 (principal values −4.12, −1.78 and −1.34).", "Static permittivity, with the ions free and the cell held: 17.2 in the plane of a and b and 19.9 along c, with a mean of 18.1. Of the 13.3 that the ions add to the mean, 3.03 comes from the vibration at 254 cm⁻¹ (kinetic energy 73% O and 26% Nb), 2.09 from that at 252 cm⁻¹ (72% O and 26% Co) and 1.48 from that at 566 cm⁻¹ (86% O and 14% Nb). The lowest vibration that adds 0.1 or more is at 58 cm⁻¹ (41% Nb, 38% Co and 21% O), and adds 0.74. The polar vibrations' mean frequency, weighted by what each adds and taken over inverse squares, is 183 cm⁻¹.", "Optical vibrations at Γ, without the longitudinal shift, run from 58 to 780 cm⁻¹, and number 87. The lowest one's kinetic energy is 41% Nb, 38% Co and 21% O, and the highest one's 95% O. With the field that a long polar wave brings, the polar vibrations reach 769 cm⁻¹ at most, so the highest frequency is still the 780 of one that isn't polar.", "For comparison, the crystal was relaxed again and calculated wholly in PBEsol, with a U of 3.32 eV on Co. Its volume there is 1.7% smaller. That gives a mean electronic permittivity of 6.16 and a static one of 21.3, with the lowest vibration at 48 cm⁻¹."]}, "run_times": {"this_calculation": ["Our DFT code, r²SCAN+U finite-difference Γ-point phonons with their ground state (30 atoms, 54 k-points, spin-polarised): 40 min on 16 vCPUs (AMD EPYC).", "Our DFT code, r²SCAN+U single point with Berry-phase polarisation, 16 runs (30 atoms, 72 k-points, spin-polarised): 2.1 to 7.7 min each on 16 vCPUs, summing to 65 min.", "Our DFT code, HSE06 single point (30 atoms, 36 k-points, spin-polarised): 6.3 min on 16 vCPUs (Intel Xeon).", "Our DFT code, HSE06 DFPT permittivity and Born charges with their ground state (30 atoms, 36 k-points, spin-polarised): 18 min on 32 vCPUs (AMD EPYC).", "Our DFT code, PBEsol+U single point, 2 runs (30 atoms, 36 k-points, spin-polarised): 15 to 33 s each on 4 vCPUs (AMD EPYC).", "Our DFT code, PBEsol+U single point (30 atoms, 144 k-points, spin-polarised): 25 s on 16 vCPUs (Intel Xeon).", "Our DFT code, PBEsol+U search for the lowest filling of the orbitals (30 atoms, 9 k-points, spin-polarised, light settings): 1.8 min on 4 vCPUs (Intel Xeon).", "Our DFT code, PBEsol+U relaxation (30 atoms, 36 k-points, spin-polarised, 6 steps): 68 s on 16 vCPUs (AMD EPYC).", "Our DFT code, PBEsol+U single point with band energies, 2 runs (30 atoms, 144 k-points, spin-polarised): 24 s (bands at 23 k-points) and 33 s (bands at 48 k-points) on 16 vCPUs (AMD EPYC).", "Our DFT code, PBEsol+U DFPT Γ-point phonons, permittivity and Born charges with their ground state (30 atoms, 54 k-points, 80-point k-mesh for the field's response in a reduced basis, spin-polarised): 53 min on 16 vCPUs (AMD EPYC).", "Together these used 54 vCPU-hours."]}}